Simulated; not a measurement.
{"reaction": "B(NMe2)2(OH) → B(NMe2)(OH) + NMe2", "what": "Loss of NMe2 from bis(dimethylamino)(hydroxy)borane as a radical, in the gas", "ligands": {"NMe2": "dimethylamido", "OH": "hydroxo"}, "about": "Each species is calculated as one uncharged molecule in vacuum, in its lowest form found, whatever its form in a real solid, liquid or vapour. Molecules are chosen to fill series, and some have never been made.", "series": ["Loss of NMe2 from M(NMe2)2(OH) as a radical, in the gas", "Loss of X from B(OH)X2 as a radical, in the gas", "Loss of NMe2 from B(NMe2)2Z as a radical, in the gas", "Loss of NMe2 from B(NMe2)ₙ(OH)₃₋ₙ as a radical, in the gas"], "method": {"program": "The DFT code, in Gaussian basis sets, with all electrons and scalar relativity (X2C).", "structures": "Shapes, conformers and spins were searched with the learned potential OrbMol-v2. The lowest few of each spin were then relaxed in PBE0-D3(BJ), which also gave the harmonic vibrations. That used x2c-TZVPPall on C and H, and the energies' basis on other atoms.", "energies": "Single points on those structures, each with a search for lower electronic states, in x2c-TZVPPall (quadruple zeta from K on) with added diffuse functions, and with no counterpoise correction. Open shells are unrestricted, and so is a singlet where that lowers it. Each species has the spin that is lowest in ωB97M-V, which is the main method. ωB97M(2) is a double hybrid.", "CCSD(T)": "On restricted Hartree–Fock orbitals, in x2c-TZVPPall, plus MP2's change on going to x2c-QZVPPall with added diffuse functions. Hf to Hg instead have cc-pwCVTZ-PP and cc-pwCVQZ-PP, with core potentials. The valence is correlated, with any shells just under it, and the rest is frozen. It isn't extrapolated to a complete basis.", "thermal_terms": "An ideal gas at 1 bar, of rigid rotors with PBE0-D3(BJ)'s unscaled harmonic vibrations. The entropy of modes under about 100 cm⁻¹ is damped by Grimme's formula. Only one conformer counts, so entropies and free energies of floppy molecules are rough. All the methods share these terms, and the spin–orbit shift.", "charges_and_bond_orders": "Intrinsic charges and spin populations come from the DFT code's own form of intrinsic atomic orbitals, and bond orders are Wiberg–Mayer indices in similar orbitals.", "spin_orbit_coupling": "Only degenerate radicals' first-order lowering is counted, from their PBE0 orbitals, or for a free atom from the DFT code's built-in PBE atom."}, "check_against_measurements": "This reaction counts as unchecked, as the check had too few cases like it. On 36 measured main-group bond enthalpies (nearly all to H, halogens or alkyls, and none of them to Ga or In), ωB97M-V is off by a mean of 10 kJ/mol (3.1%), and passes the marks that were set beforehand.", "check_of_the_search": "Of 139 random reactions that were searched again, with 2.5 times the effort and other random starts, 0 of 263 species and 2 of 32 saddles came out over 4 kJ/mol lower. The largest fall in a barrier was 41 kJ/mol (13%). The reaction enthalpies moved by a mean of 0.1 kJ/mol (0.04%). That leaves out 1 whose repeat hadn't ended.", "products_less_reactants": {"enthalpy_at_298_K_kJ_per_mol": {"ωB97M-V": 463.3, "PBE0-D3(BJ)": 437.6, "r²SCAN-D4": 418.7, "ωB97M(2)": 462.0, "CCSD(T)": 457.9}, "agreement": "The 5 values agree on its sign. They span 45 kJ/mol, or 10% of ωB97M-V's.", "its_parts_kJ_per_mol": {"ωB97M-V electronic energy": 480.1, "spin–orbit shift": 0.0, "PBE0-D3(BJ) zero-point energy": -20.9, "heating to 298 K": 4.1}, "PBE0-D3(BJ)_entropy_at_298_K_J_per_mol_K": 195, "ωB97M-V_Gibbs_energy_at_1_bar_kJ_per_mol": {"298 K": 405, "500 K": 365, "700 K": 326}, "D3(BJ)_dispersion's_part_of_PBE0's_value_kJ_per_mol": 12.8}, "the_broken_bond_in_PBE0-D3(BJ)": {"ligand": "NMe2", "distances_Å": {"B–N": 1.432}, "bond_order": 1.11, "relaxed_force_constant_N_per_m": 537, "ligand's_intrinsic_charge_e": -0.13, "ligand's_Bader_charge_e": -0.75, "electronic_energy_to_part_the_unrelaxed_fragments_kJ_per_mol": 473, "their_relaxation_afterwards_kJ_per_mol": {"the rest": -17, "the ligand": -2}}, "ceilings_on_the_rate": {"method": "A rough ceiling, as no path was searched: the equilibrium constant, times the rate at which the two products would rejoin if every collision of hard spheres 5 Å across did so, and at most kT/h. A barrier to rejoining, a change of spin or the need to line up makes the real rate lower, perhaps by powers of ten. It's the forward rate alone, in the high-pressure limit, so a small molecule at a reactor's pressure can be far slower, and a surface far faster. The rates aren't checked against measurements, and an error of 10 kJ/mol changes one 8-fold at 300 °C. The methods share their entropies, whose error can be tenfold too, and isn't in the spread.", "200 °C": {"log10_of_the_rate_per_s": {"ωB97M-V": -31.1, "PBE0-D3(BJ)": -28.2, "r²SCAN-D4": -26.1, "ωB97M(2)": -30.9, "CCSD(T)": -30.5}, "spread_across_methods_in_powers_of_ten": 4.9, "in_ωB97M-V": {"set_by": "the products' parting", "ΔH_kJ_per_mol": 463, "log10_of_the_prefactor_of_exp(−ΔH/RT)_per_s": 20.0}}, "300 °C": {"log10_of_the_rate_per_s": {"ωB97M-V": -22.2, "PBE0-D3(BJ)": -19.8, "r²SCAN-D4": -18.1, "ωB97M(2)": -22.0, "CCSD(T)": -21.7}, "spread_across_methods_in_powers_of_ten": 4.1, "in_ωB97M-V": {"set_by": "the products' parting", "ΔH_kJ_per_mol": 462, "log10_of_the_prefactor_of_exp(−ΔH/RT)_per_s": 20.0}}, "400 °C": {"log10_of_the_rate_per_s": {"ωB97M-V": -15.9, "PBE0-D3(BJ)": -13.9, "r²SCAN-D4": -12.5, "ωB97M(2)": -15.8, "CCSD(T)": -15.5}, "spread_across_methods_in_powers_of_ten": 3.5, "in_ωB97M-V": {"set_by": "the products' parting", "ΔH_kJ_per_mol": 462, "log10_of_the_prefactor_of_exp(−ΔH/RT)_per_s": 19.9}}}, "species": [{"species": "B(NMe2)2(OH)", "name": "bis(dimethylamino)(hydroxy)borane", "formula": "C4H13BN2O", "spin": "singlet", "starts_relaxed": {"by the learned potential": 32, "by DFT, until clearly higher": 1}, "in_PBE0-D3(BJ)": {"bonds_to_the_centre": [{"ligand": "NMe2", "count": 1, "distances_Å": {"B–N": 1.432}, "bond_order": 1.11, "relaxed_force_constant_N_per_m": 537, "ligand's_intrinsic_charge_e": -0.13}, {"ligand": "NMe2", "count": 1, "distances_Å": {"B–N": 1.421}, "bond_order": 1.14, "relaxed_force_constant_N_per_m": 570, "ligand's_intrinsic_charge_e": -0.1}, {"ligand": "OH", "count": 1, "distances_Å": {"B–O": 1.388}, "bond_order": 1.05, "relaxed_force_constant_N_per_m": 541, "ligand's_intrinsic_charge_e": -0.25}], "angles_degrees": {"N–B–N": [123], "N–B–O": [116, 121]}, "centre's_charge_e": {"intrinsic": 0.49, "Bader": 2.29}, "dipole_moment_D": 1.51, "highest_filled_level_eV": -5.93, "orbital_gap_eV": 5.66, "zero_point_energy_kJ_per_mol": 487.8, "entropy_at_298_K_J_per_mol_K": 413, "strongest_harmonic_infrared_bands_[cm⁻¹,km/mol]": [[1425, 139], [1448, 164], [1576, 363], [2988, 191], [3024, 174]], "atoms_Å": "B 0.000 0.000 0.000; C -1.296 1.873 -1.114; N -1.033 0.480 -0.868; C -2.025 -0.389 -1.441; H -1.175 2.142 -2.172; H -2.327 2.125 -0.832; H -0.632 2.500 -0.522; H -1.734 -1.435 -1.336; H -2.139 -0.195 -2.515; H -3.016 -0.254 -0.983; C 2.077 0.403 1.332; N 1.217 0.701 0.215; C 1.804 1.616 -0.725; H 3.023 -0.047 1.003; H 2.325 1.316 1.889; H 1.587 -0.294 2.008; H 2.817 1.289 -0.993; H 1.890 2.634 -0.321; H 1.219 1.659 -1.642; O -0.150 -1.202 0.678; H -1.057 -1.502 0.699"}}, {"species": "B(NMe2)(OH)", "name": "(dimethylamido)(hydroxo)boron", "formula": "C2H7BNO", "spin": "doublet", "⟨S²⟩_in_ωB97M-V": 0.752, "starts_relaxed": {"by the learned potential": 32, "by DFT, until clearly higher": 1}, "in_PBE0-D3(BJ)": {"bonds_to_the_centre": [{"ligand": "NMe2", "count": 1, "distances_Å": {"B–N": 1.389}, "bond_order": 1.29, "relaxed_force_constant_N_per_m": 650, "ligand's_intrinsic_charge_e": -0.05}, {"ligand": "OH", "count": 1, "distances_Å": {"B–O": 1.364}, "bond_order": 1.19, "relaxed_force_constant_N_per_m": 601, "ligand's_intrinsic_charge_e": -0.21}], "angles_degrees": {"N–B–O": [123]}, "centre's_charge_e": {"intrinsic": 0.26, "Bader": 1.57}, "centre's_intrinsic_spin_population": 0.92, "dipole_moment_D": 0.46, "highest_filled_level_eV": -5.41, "orbital_gap_eV": 4.42, "zero_point_energy_kJ_per_mol": 264.2, "entropy_at_298_K_J_per_mol_K": 329, "strongest_harmonic_infrared_bands_[cm⁻¹,km/mol]": [[1007, 120], [1274, 124], [1579, 221], [3014, 134], [3951, 154]], "atoms_Å": "B 0.000 0.000 0.000; C -1.912 -1.568 0.295; N -0.509 -1.229 0.401; C 0.319 -2.269 0.957; H -2.465 -0.733 -0.131; H -2.332 -1.799 1.280; H -2.053 -2.445 -0.344; H 0.273 -3.177 0.346; H 1.353 -1.931 1.001; H -0.006 -2.531 1.971; O -0.774 0.991 -0.527; H -0.276 1.774 -0.753"}}, {"species": "NMe2", "name": "dimethylaminyl radical", "formula": "C2H6N", "smiles": "C[N]C", "spin": "doublet", "⟨S²⟩_in_ωB97M-V": 0.754}], "run_times": ["search over shapes, conformers and spins, with the learned potential OrbMol-v2, 3 runs (9 to 21 atoms): 11 to 65 s each on 4 vCPUs (AMD EPYC).", "PBE0-D3(BJ) relaxations and vibrations, in the DFT code (21 atoms): 85 s on 8 vCPUs (AMD EPYC).", "single points in four functionals, with PBE0's charges and bond orders, in the DFT code (21 atoms): 105 s on 8 vCPUs (AMD EPYC).", "PBE0-D3(BJ) relaxations and vibrations, in the DFT code, 2 runs (9 to 12 atoms): 16 to 60 s each on 4 vCPUs (AMD EPYC).", "single points in four functionals, with PBE0's charges and bond orders, in the DFT code, 2 runs (9 to 12 atoms): 31 to 47 s each on 4 vCPUs (AMD EPYC).", "CCSD(T) in a triple-zeta basis, and MP2 in a quadruple-zeta one, in the DFT code (21 atoms): 394 s on 16 vCPUs (AMD EPYC).", "CCSD(T) in a triple-zeta basis, and MP2 in a quadruple-zeta one, in the DFT code, 2 runs (9 to 12 atoms): 28 to 150 s each on 8 vCPUs (AMD EPYC).", "PBE0-D3(BJ) single points of the two unrelaxed fragments, in the DFT code (12 atoms): 7 s on 4 vCPUs (AMD EPYC)."]}